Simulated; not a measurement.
{"material": "amorphous SiO₂/largely crystalline HfO₂ with an oxide layer of 50% Al and 50% Ge", "family": "dipole layers between amorphous silica and largely crystalline hafnia", "design": {"dopant": "Ge", "codopant": "Al", "share": 50}, "added_cations_1e14_per_cm2": {"Al": 3.63, "Ge": 3.63}, "method": "Learned potentials made this structure. NEP89 quenched the two films, and PET-MAD relaxed them, and then, with every mass set to 25 u, melted the middle of the stack at 5000 K, held it at 3200 K for 4.5 ps, cooled it to 1400 K in 9 ps and then to 100 K, and relaxed it. r²SCAN at 500 eV (PAW, Γ point, dipole correction) then relaxed it for up to 12 steps, towards 0.12 eV/Å. Atoms tagged 0 stayed where the potentials put them, and those tagged 2 moved as one body. The undoped stacks' and crystalline oxides' values were calculated beforehand in the DFT code, with the same PAW files. A threshold shift is the vacuum step of a blank, which is the same stack with a layer of HfO₂, less this stack's.", "check_against_measurements": "This method missed its check: for six elements, differences between mean shifts were 0.32 V off, where 0.25 was allowed and predicting no change gives 0.44. That supports a large change's direction, and not its size. The other quantities are unchecked. Measured with Al alone, in other stacks: +40 mV for each 10¹⁴/cm² (Suarez-Segovia et al., IEEE Electron Device Letters), and +0.12 V for 0.56 nm of its oxide (Zheng et al., IEEE Transactions on Electron Devices, 2022). No measured shift was compared for Ge.", "limits": "There is no silicon channel, gate metal or fixed charge, and the layer was put at the interface by hand. The potentials have no explicit long-range electrostatics. PET-MAD's energies favour large dipoles more than r²SCAN's do, so it probably exaggerates differences between layers. The slab's free faces can set its gap. The melt's height is fixed by an assumed volume for each oxide, which the added thickness mostly repeats.", "note": "This is one small glass. Its step scatters from glass to glass by 0.6 to 1.2 V, depending on the layer, so only the mean of many is a prediction. A state's shares are as the DFT code divides it among the atoms, and another division would give other shares.", "zero_of_the_shifts": "The blank only adds HfO₂ to HfO₂, which should shift nothing, yet its vacuum step lies 0.26 ± 0.05 V from that of the stack with no layer, for an unknown cause. So the zero of these shifts is unsure by about that much, and those from the blank were mostly more negative than the measured ones.", "threshold_shift_of_all_cells_V": {"mean": 0.237, "standard_error": 0.084, "cells": 124, "mean_from_the_stack_with_no_layer": 0.502}, "r2SCAN": {"vacuum_step_hafnia_less_silica_eV": -1.813, "slab_gap_eV": 3.938, "highest_filled_state_shares": {"O": 0.96, "Si": 0.0, "Hf": 0.04, "Ge": 0.0, "Al": 0.0}, "lowest_empty_state_shares": {"O": 0.53, "Si": 0.0, "Hf": 0.22, "Ge": 0.24, "Al": 0.02}, "threshold_shift_V": 0.399, "largest_force_left_eV_per_angstrom": 0.161, "dopants": {"Al": {"effective_coordination_number": 3.88, "oxygen_bond_angstrom": 1.773, "share_of_its_oxygens_on_Si": 0.08, "share_of_its_oxygens_on_Hf": 0.77}, "Ge": {"effective_coordination_number": 4.11, "oxygen_bond_angstrom": 1.778, "share_of_its_oxygens_on_Si": 0.19, "share_of_its_oxygens_on_Hf": 0.75}}, "Si_O_Si_bridges": 45, "oxygens_on_one_Si": 6, "O_O_bonds": 0}, "structure_from_the_learned_potentials": {"cell_angstrom": [10.5, 10.5, 29.0], "elements": "O O O O O Si Si O Si Si Si O Si Si O O O Si O Si Si O O Si Si Si O O O O O Si O O O O O O O O Si O O O Si O O O O O O O O Si O O O Si Si O Si Si Si O Si O Si O O O O O Hf O O O Hf O Hf O O O O O O O Hf O O O Hf Hf O O O O Hf O O O O O O Hf Hf O Hf O Hf O O Hf O O Hf Hf O O Hf O Hf O Hf O Hf O Hf O O Hf O Hf O O Hf O O O O O O O Hf Hf Ge Ge Al Ge Al O Ge Al O O O Al O O O O O O O O O O", "tags": "1010110000001111001011010011000100110011101000010101110010110100101101102112222212121122122122212121111111122221112221122112111222121212212112111111111111111111111111", "positions_angstrom": [[9.602, 7.434, 10.577], [6.463, 9.793, 5.335], [8.351, 5.762, 12.313], [7.145, 3.904, 5.716], [5.608, 5.56, 12.418], [9.326, 0.791, 9.094], [5.062, 9.721, 6.173], [4.737, 3.018, 6.259], [2.286, 0.317, 6.253], [1.471, 7.931, 7.522], [6.609, 5.971, 8.608], [3.157, 4.156, 7.989], [1.648, 4.812, 12.12], [9.639, 5.998, 11.351], [1.213, 8.11, 9.1], [3.122, 4.831, 12.803], [5.326, 6.929, 8.234], [5.747, 4.28, 6.451], [1.462, 7.984, 14.028], [3.699, 2.698, 7.449], [0.196, 8.608, 10.248], [4.618, 3.59, 10.905], [3.79, 0.089, 5.617], [4.62, 4.292, 12.395], [8.681, 3.822, 6.284], [6.807, 9.943, 8.602], [9.918, 9.984, 9.854], [4.999, 9.377, 12.072], [4.597, 8.189, 6.063], [6.177, 4.528, 8.002], [0.676, 4.201, 8.628], [3.973, 2.261, 10.208], [8.748, 3.639, 7.904], [8.982, 10.395, 5.396], [0.519, 5.992, 12.223], [6.83, 5.951, 10.176], [1.889, 9.407, 6.964], [8.011, 6.479, 7.887], [9.743, 2.189, 9.816], [7.688, 0.75, 9.045], [2.114, 4.023, 9.26], [4.516, 2.015, 8.668], [7.014, 3.544, 15.929], [9.978, 0.842, 7.612], [9.97, 1.032, 5.996], [5.452, 10.163, 7.712], [8.366, 7.775, 5.573], [2.387, 2.563, 9.943], [2.732, 6.909, 7.269], [1.141, 8.82, 11.52], [0.962, 0.732, 5.388], [2.604, 10.215, 13.107], [4.075, 1.084, 11.292], [1.25, 9.262, 13.068], [9.45, 2.54, 5.637], [2.49, 1.681, 7.126], [6.906, 7.761, 12.153], [7.912, 9.303, 5.914], [6.524, 9.182, 11.565], [6.484, 9.136, 9.945], [9.066, 6.73, 6.628], [6.897, 6.222, 11.763], [4.341, 6.862, 6.924], [4.889, 5.607, 6.019], [4.083, 0.097, 12.577], [9.337, 5.275, 5.946], [9.743, 3.685, 9.173], [7.676, 10.205, 12.078], [0.046, 7.358, 6.958], [2.083, 4.985, 10.551], [9.451, 4.759, 10.326], [7.828, 9.237, 7.548], [9.578, 9.43, 22.125], [0.785, 3.637, 12.938], [4.108, 4.201, 17.678], [0.191, 0.68, 21.846], [6.91, 7.679, 23.216], [5.758, 2.429, 23.655], [4.319, 2.428, 22.136], [2.95, 9.421, 23.598], [6.436, 0.811, 16.275], [0.506, 5.93, 23.661], [2.154, 9.068, 18.691], [5.759, 5.933, 23.655], [4.008, 2.114, 19.714], [6.963, 6.161, 19.521], [6.911, 4.18, 23.221], [2.949, 5.924, 23.609], [4.158, 9.11, 20.01], [0.192, 4.178, 21.849], [9.576, 2.43, 22.128], [2.563, 3.545, 16.605], [2.913, 0.678, 21.65], [5.439, 4.178, 21.839], [2.95, 2.42, 23.614], [8.334, 9.324, 14.812], [9.577, 5.93, 22.124], [9.141, 2.582, 19.927], [0.507, 2.427, 23.665], [0.453, 9.98, 16.523], [4.644, 7.529, 17.835], [10.429, 10.22, 13.323], [6.634, 1.198, 19.123], [0.303, 1.289, 17.203], [7.631, 9.767, 16.549], [5.215, 3.273, 13.46], [6.341, 2.256, 14.709], [5.44, 7.676, 21.83], [4.322, 5.926, 22.135], [2.916, 7.666, 21.65], [8.198, 2.433, 23.593], [8.325, 7.707, 19.439], [1.221, 4.267, 17.793], [4.14, 6.216, 19.974], [1.659, 7.675, 23.235], [1.657, 4.175, 23.241], [8.166, 4.18, 21.636], [0.71, 0.952, 19.129], [5.34, 5.622, 18.439], [8.166, 0.684, 21.636], [6.907, 0.68, 23.219], [9.232, 9.436, 20.036], [2.679, 0.636, 19.321], [8.198, 9.43, 23.586], [0.239, 5.983, 18.142], [4.436, 0.119, 17.965], [5.254, 2.236, 18.125], [2.914, 4.167, 21.657], [0.508, 9.427, 23.662], [4.323, 9.426, 22.127], [5.759, 8.955, 15.95], [1.659, 0.676, 23.237], [0.66, 2.635, 15.624], [0.194, 7.68, 21.841], [8.157, 4.349, 19.518], [5.759, 9.43, 23.649], [8.198, 5.933, 23.588], [8.104, 1.51, 14.035], [8.169, 7.677, 21.634], [2.988, 9.292, 15.991], [6.96, 8.992, 18.468], [5.437, 0.68, 21.834], [8.452, 0.757, 19.517], [4.428, 0.092, 15.841], [1.648, 8.833, 16.991], [2.958, 7.595, 19.778], [5.217, 7.278, 16.08], [0.26, 4.047, 14.602], [7.963, 4.95, 16.212], [9.328, 4.912, 15.026], [8.693, 10.449, 13.511], [5.185, 9.096, 18.534], [8.848, 0.679, 17.499], [1.548, 6.667, 19.427], [2.356, 1.643, 17.434], [2.216, 6.756, 15.044], [8.93, 4.773, 17.709], [1.729, 4.978, 15.145], [4.43, 2.185, 16.08], [9.391, 7.548, 17.818], [1.382, 7.129, 16.664], [6.378, 3.821, 18.775], [9.509, 5.927, 19.959], [4.871, 0.63, 13.914], [3.918, 6.648, 15.198], [6.531, 6.131, 16.592]]}, "structure_after_r2SCAN": {"cell_angstrom": [10.5, 10.5, 29.0], "elements": "O O O O O Si Si O Si Si Si O Si Si O O O Si O Si Si O O Si Si Si O O O O O Si O O O O O O O O Si O O O Si O O O O O O O O Si O O O Si Si O Si Si Si O Si O Si O O O O O Hf O O O Hf O Hf O O O O O O O Hf O O O Hf Hf O O O O Hf O O O O O O Hf Hf O Hf O Hf O O Hf O O Hf Hf O O Hf O Hf O Hf O Hf O Hf O O Hf O Hf O O Hf O O O O O O O Hf Hf Ge Ge Al Ge Al O Ge Al O O O Al O O O O O O O O O O", "tags": "1010110000001111001011010011000100110011101000010101110010110100101101102112222212121122122122212121111111122221112221122112111222121212212112111111111111111111111111", "positions_angstrom": [[9.594, 7.451, 10.556], [6.463, 9.793, 5.335], [8.347, 5.77, 12.295], [7.145, 3.904, 5.716], [5.556, 5.728, 12.369], [9.303, 0.806, 9.082], [5.062, 9.721, 6.173], [4.737, 3.018, 6.259], [2.286, 0.317, 6.253], [1.471, 7.931, 7.522], [6.609, 5.971, 8.608], [3.157, 4.156, 7.989], [1.648, 4.881, 12.143], [9.638, 6.026, 11.335], [1.209, 8.117, 9.097], [3.132, 4.834, 12.809], [5.326, 6.929, 8.234], [5.747, 4.28, 6.451], [1.439, 8.293, 14.006], [3.699, 2.698, 7.449], [0.177, 8.632, 10.222], [4.637, 3.687, 10.877], [3.79, 0.089, 5.617], [4.656, 4.388, 12.366], [8.681, 3.822, 6.284], [6.807, 9.943, 8.602], [9.869, 9.98, 9.82], [5.104, 9.47, 12.156], [4.597, 8.189, 6.063], [6.177, 4.528, 8.002], [0.676, 4.201, 8.628], [4.026, 2.328, 10.2], [8.748, 3.639, 7.904], [8.982, 10.395, 5.396], [0.524, 6.079, 12.217], [6.85, 5.982, 10.172], [1.889, 9.407, 6.964], [8.011, 6.479, 7.887], [9.734, 2.194, 9.82], [7.669, 0.778, 9.009], [2.113, 4.038, 9.27], [4.516, 2.015, 8.668], [7.198, 3.781, 15.938], [9.978, 0.842, 7.612], [9.97, 1.032, 5.996], [5.452, 10.163, 7.712], [8.366, 7.775, 5.573], [2.423, 2.596, 9.979], [2.732, 6.909, 7.269], [1.116, 8.902, 11.482], [0.962, 0.732, 5.388], [2.658, 10.382, 12.946], [4.249, 1.151, 11.243], [1.277, 9.504, 12.962], [9.45, 2.54, 5.637], [2.49, 1.681, 7.126], [7.003, 7.83, 12.156], [7.912, 9.303, 5.914], [6.606, 9.262, 11.595], [6.517, 9.175, 9.974], [9.066, 6.73, 6.628], [6.91, 6.297, 11.748], [4.341, 6.862, 6.924], [4.889, 5.607, 6.019], [4.176, 0.221, 12.556], [9.337, 5.275, 5.946], [9.743, 3.687, 9.175], [7.74, 10.305, 12.093], [0.046, 7.358, 6.958], [2.051, 5.007, 10.562], [9.472, 4.766, 10.332], [7.828, 9.237, 7.548], [9.399, 9.933, 22.128], [0.742, 3.788, 13.036], [4.021, 4.595, 17.668], [0.012, 1.183, 21.849], [6.73, 8.183, 23.219], [5.579, 2.933, 23.658], [4.14, 2.931, 22.139], [2.771, 9.924, 23.601], [6.718, 0.902, 16.062], [0.327, 6.433, 23.664], [2.149, 9.523, 18.567], [5.58, 6.436, 23.658], [3.918, 2.576, 19.772], [6.791, 6.618, 19.584], [6.731, 4.684, 23.224], [2.77, 6.428, 23.612], [3.99, 9.621, 20.031], [0.012, 4.681, 21.852], [9.396, 2.933, 22.131], [2.354, 4.112, 16.703], [2.734, 1.181, 21.653], [5.259, 4.681, 21.842], [2.771, 2.924, 23.617], [8.585, 9.591, 14.808], [9.398, 6.433, 22.127], [9.025, 3.059, 19.907], [0.327, 2.93, 23.668], [0.64, 10.471, 16.347], [4.611, 7.964, 17.82], [10.52, 10.537, 13.17], [6.574, 1.709, 19.042], [0.264, 1.642, 17.205], [7.835, 9.8, 16.558], [5.366, 3.436, 13.417], [6.526, 2.5, 14.717], [5.261, 8.179, 21.833], [4.142, 6.429, 22.138], [2.737, 8.169, 21.653], [8.018, 2.937, 23.596], [8.109, 8.208, 19.498], [1.122, 4.973, 17.848], [3.916, 6.713, 19.944], [1.479, 8.178, 23.238], [1.478, 4.678, 23.244], [7.987, 4.683, 21.639], [0.678, 1.333, 19.134], [5.208, 6.054, 18.471], [7.987, 1.187, 21.639], [6.728, 1.184, 23.222], [9.098, 9.892, 20.064], [2.631, 1.092, 19.338], [8.018, 9.934, 23.589], [0.036, 6.616, 18.077], [4.394, 0.55, 17.942], [5.121, 2.698, 18.131], [2.735, 4.671, 21.66], [0.328, 9.931, 23.665], [4.144, 9.929, 22.13], [5.945, 9.118, 15.885], [1.48, 1.179, 23.24], [0.48, 3.128, 15.782], [0.015, 8.184, 21.844], [8.047, 4.831, 19.512], [5.579, 9.933, 23.652], [8.019, 6.437, 23.591], [8.237, 1.784, 13.886], [7.989, 8.181, 21.637], [3.187, 9.588, 15.893], [6.796, 9.478, 18.605], [5.257, 1.183, 21.837], [8.345, 1.218, 19.488], [4.714, 0.36, 15.815], [1.786, 9.286, 16.838], [2.755, 8.094, 19.778], [5.148, 7.582, 16.074], [0.122, 4.419, 14.595], [7.88, 5.324, 16.207], [9.258, 5.384, 15.028], [8.799, 10.697, 13.459], [5.051, 9.531, 18.581], [8.896, 0.892, 17.542], [1.267, 7.298, 19.442], [2.316, 2.242, 17.503], [2.13, 7.09, 15.034], [8.839, 5.314, 17.716], [1.587, 5.366, 15.101], [4.713, 2.412, 16.099], [9.024, 8.188, 17.683], [1.272, 7.611, 16.619], [6.29, 4.293, 18.759], [9.344, 6.477, 19.926], [4.89, 0.849, 13.879], [3.807, 6.857, 15.319], [6.402, 6.388, 16.608]]}, "run_times": ["melt and quench of 2 cells with the learned potential PET-MAD, 64 runs (166 atoms): 2,075 to 5,449 s each on 4 vCPUs (AMD EPYC, Intel Xeon).", "r²SCAN relaxation, 128 runs (166 atoms): 101 to 726 s each on 16 vCPUs (AMD EPYC, Intel Xeon).", "HSE06 single point, 4 runs (166 atoms): 355 to 490 s each on 16 vCPUs (AMD EPYC)."]}